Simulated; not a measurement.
{"formula": "YMo2SiC", "space_group": "Cmcm", "property": "relaxed structure and formation energy", "method": {"name": "r²SCAN", "program": "dft", "known_error": "On alloys and other crystals with few anions or none in our tests, it missed measured formation enthalpies by 0.05 eV per atom and volumes by 1.5% on average. Its competing phases and elements may have used any of our builds. Put on one zero, their energies agreed within 0.13 meV per atom in nine of ten, but about one magnetic run in fifty ended in another state."}, "notes": ["A learned potential took the relaxation's first steps, and DFT finished it. No distortion of lower symmetry was looked for, except any that an order of spins or orbitals brings, so the crystal may be unstable against one.", "The hull is built from a list of measured and predicted phases of these elements, in the same method. Most of those were relaxed by a learned potential and then loosely by DFT, which in a few left the potential's cell as it was.", "In our tests the cohesive energies of 22 transition metals missed by 0.4 eV per atom on average, and a compound carries its elements' errors in proportion.", "The states at the Fermi level are averaged over about 0.1 eV.", "The formation energy is relative to hcp Y (ferromagnetic in r²SCAN, unlike the real metal; the moments lower that metal by about 40 meV per Y atom), bcc Mo, diamond Si and graphite.", "Our list of phases has no other structure of this formula, so none was compared."], "values": {"formation_energy_eV_per_atom": -0.487, "energy_above_hull_meV_per_atom": 23, "cohesive_energy_eV_per_atom": 6.02, "band_gap_eV": 0.0, "states_at_fermi_level_per_eV_per_atom": 0.44, "unenhanced_sommerfeld_coefficient_mJ_per_K2_per_mol_of_atoms": 1.04, "density_g_per_cm3": 6.61, "volume_Å3_per_atom": 16.11, "magnetic_order": "none", "dimensions_of_bonding": 3, "is_polar": false, "nearest_neighbours_Å": {"Mo–C": 1.98, "Mo–Si": 2.51, "Y–C": 2.69}, "neighbours": {"Y": "4 C at 2.69 Å, 3 Si (2 at 3.10 and 1 at 3.19 Å) and 8 Mo (4 at 3.31 and 4 at 3.38 Å)", "Mo": "1 C at 1.98 Å, 3 Si (2 at 2.51 and 1 at 2.55 Å), 3 Mo (2 at 2.75 and 1 at 2.92 Å) and 4 Y (2 at 3.31 and 2 at 3.38 Å)", "Si": "6 Mo (4 at 2.51 and 2 at 2.55 Å) and 3 Y (2 at 3.10 and 1 at 3.19 Å)", "C": "2 Mo at 1.98 Å (180° apart) and 4 Y at 2.69 Å [CMo₂Y₄ octahedron]"}, "shortest_distances_of_other_pairs_Å": {"Y–Y": 3.71, "Si–Si": 3.71}, "lowest_mixture_of_other_formulas": [{"formula": "Y2Mo2Si2C", "space_group": "C2/m", "share_of_atoms": 0.525, "formation_energy_eV_per_atom": -0.666, "structure_is_from": "Alexandria"}, {"formula": "Mo3Si", "space_group": "Pm-3n", "share_of_atoms": 0.2, "formation_energy_eV_per_atom": -0.329, "structure_is_from": "the Materials Project"}, {"formula": "Y2Mo2C3", "space_group": "C2/m", "share_of_atoms": 0.175, "formation_energy_eV_per_atom": -0.446, "structure_is_by_analogy": true}, {"formula": "MoC", "space_group": "P-6m2", "share_of_atoms": 0.1, "formation_energy_eV_per_atom": -0.159, "structure_is_from": "the Materials Project"}], "energy_above_that_mixture_meV_per_atom": 23}, "structure": {"cell": {"a": 3.707, "b": 11.368, "c": 7.648}, "sites": [["Y", "4c", 0, 0.4654, 0.25], ["Mo", "8f", 0, 0.1697, 0.0593], ["Si", "4c", 0, 0.7463, 0.25], ["C", "4a", 0, 0, 0]], "relaxed_in": "r²SCAN", "before_relaxation": {"source": "a guess, made by putting other elements into another crystal's structure, and relaxing or resizing it with learned potentials", "space_group": "Cmcm", "cell": {"a": 3.622, "b": 11.438, "c": 7.744}, "sites": [["Y", "4c", 0, 0.466, 0.25], ["Mo", "8f", 0, 0.1675, 0.0593], ["Si", "4c", 0, 0.7466, 0.25], ["C", "4a", 0, 0, 0]]}}, "notes_on_the_results": {"notes": ["Through its 4 C, Y shares edges with 4 Y, and corners with 4 Y (Y–C–Y 180°). That count leaves out Mo and Si.", "The relaxed crystal is itself among the listed phases, one built by analogy with a form of YOs₂SiC.", "No lower state came from starting with parallel or opposed spins."]}, "run_times": {"relaxation_and_ground_state": ["The learned potential PET-MAD, first guess at the structure, which DFT may not use (10 atoms): 16 s on 4 vCPUs (Intel Xeon).", "r²SCAN single point, 9 runs (10 atoms): from 10 s (300 k-points, light settings) to 25 s (240 k-points, spin-polarised, light settings) on 4 vCPUs, summing to 2.5 min.", "r²SCAN single point, 3 runs (spin-polarised, light settings): from 9 s (10 atoms, 240 k-points) to 18 s (20 atoms, 150 k-points) on 16 vCPUs (AMD EPYC), summing to 40 s.", "r²SCAN relaxation (10 atoms, 240 k-points, 6 steps): 10 s on 16 vCPUs (AMD EPYC).", "r²SCAN single point with band energies (10 atoms, 288 k-points, bands at 235 k-points): 9 s on 16 vCPUs (AMD EPYC).", "Together these used 27 vCPU-minutes."]}}